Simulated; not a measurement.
{"formula": "Mn3FeSi4", "space_group": "R3", "property": "surface energy and work function", "of": {"face": "(1 0 -1 1)", "terminations": ["MnSi, with MnSi at 0.94 Å and Fe at 2.22 Å beneath it as cut", "Mn, with Si at 0.09 Å beneath it as cut"]}, "method": {"name": "r²SCAN on a slab", "program": "dft", "known_error": "In our r²SCAN tests on four faces of Fe and Ni, work functions were 0.25 to 1.0 eV too low, and Fe's mean surface energy matched measurement; other magnets' are untested."}, "notes": ["Those differ slightly, which adds to the error of any difference between the runs, and can by itself fail a check.", "The slab was started in the crystal's magnetic order, and no other was tried at the face.", "The surface stress is rough: in our test on one face of a metal, it went from 0.8 to 1.9 N/m with the mesh and the thickness.", "The moments are sizes, for each element's outermost atoms, however deep those lie. Each is within a sphere whose radius is about 0.4 of its atom's shortest bond, so a change in that bond at the face changes the value by that alone.", "The cut breaks 24.4 Mn–Si (2.32 to 2.51 Å), 14.6 Mn–Mn (2.76 to 2.77 Å), 4.9 Fe–Si (2.51 Å) and 4.9 Mn–Fe (2.81 Å) bonds per nm², for the two new faces together.", "The slab's two sides differ, so its energy and stress are their means, and any pair of numbers is in the order of the terminations.", "The slab is bare and stoichiometric. A learned potential (PET-OMat) chose its cut and starting positions, from which r²SCAN relaxed it, with its middle held. A reconstruction may have been missed, and no other thickness was tried.", "The remaining notes are on the crystal's structure and ground state.", "r²SCAN puts the magnetic metals Cr, Fe and Co too low in energy beside many of their compounds, so one that has been made can seem unstable, most of all where that element is among its competing phases.", "r²SCAN can give a metal moments that are too large, or that the real one lacks, and can choose the wrong order."], "structure": {"cell": {"a": 6.421, "c": 7.794}, "sites": [["Mn", "9b", 0.0199, 0.7624, 0], ["Fe", "3a", 0, 0, 0.5158], ["Si", "3a", 0, 0, 0.2274], ["Si", "9b", 0.106, 0.3984, 0.4295]], "relaxed_in": "r²SCAN", "starting_structure": "a calculated one from the Open Quantum Materials Database", "slab": {"atoms": 24, "thickness_A": 13.6, "surface_cell": {"a": 4.53, "b": 4.53, "gamma": 90.3}}}, "values": {"mean_surface_energy_J_per_m2": 1.83, "work_function_eV": [4.29, 4.39], "mean_tensile_surface_stress_averaged_over_directions_N_per_m": 1.6, "outer_atoms_move_out_from_slab_middle_A": [{"Mn": -0.01, "Si": -0.04}, {"Mn": 0.0}], "moment_within_spheres_of_topmost_atoms_μB": [{"Mn": 3.22, "Fe": 1.59}, {"Mn": 3.24, "Fe": 1.85}], "their_moment_within_spheres_in_the_crystal_μB": [{"Mn": 2.11, "Fe": 1.57}, {"Mn": 2.11, "Fe": 1.57}]}, "ground_state": {"method": "r²SCAN", "program": "dft", "energy_above_hull_meV_per_atom": 21, "magnetic_order": "ferromagnetic"}, "notes_on_the_results": {"notes": ["Another cut of this face gives 1.9 J/m², as the mean of its two sides."]}, "run_times": {"this_property": ["The learned potential PET-OMat, first guess at the structure, which DFT may not use (8 atoms): 11 s on 4 vCPUs (AMD EPYC).", "The learned potential PET-OMat, screening and relaxations of candidate slabs, 3 runs (at most 96 atoms): from 58 s (1 face) to 2.6 min (12 faces) on 16 vCPUs, summing to 5.4 min.", "r²SCAN relaxation in a fixed cell (24 atoms, 64 k-points, spin-polarised, cell with vacuum, 6 steps): 8 s on one H100 GPU.", "r²SCAN relaxation in a fixed cell, 2 runs (spin-polarised, cell with vacuum, 6 steps): 84 s (24 atoms, 64 k-points) and 3.7 min (32 atoms, 48 k-points) on 16 vCPUs (AMD EPYC).", "r²SCAN single point, 2 runs (24 atoms, 144 k-points, spin-polarised, cell with vacuum): 21 to 22 s each on one H100 GPU.", "r²SCAN single point (32 atoms, 108 k-points, spin-polarised, cell with vacuum): 6.2 min on 16 vCPUs (AMD EPYC).", "r²SCAN single point (8 atoms, 2,160 k-points, spin-polarised): 6 s on one H100 GPU.", "r²SCAN single point, 2 runs (8 atoms, 2,268 k-points, spin-polarised): 69 s to 1.7 min each on 16 vCPUs (AMD EPYC).", "r²SCAN relaxation in a fixed cell, 3 runs (spin-polarised, cell with vacuum, 7 steps): from 3.2 min (32 atoms, 48 k-points) to 5.3 min (64 atoms, 25 k-points) on 16 vCPUs (AMD EPYC), summing to 13 min.", "r²SCAN single point, 5 runs (spin-polarised): from 2.4 min (16 atoms, 1,260 k-points) to 6.6 min (64 atoms, 60 k-points, cell with vacuum) on 16 vCPUs (AMD EPYC), summing to 20 min.", "Together these used 14 vCPU-hours and 57 s of an H100.", "These runs were for 6 cuts of its faces together."]}}